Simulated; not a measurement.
{"formula": "MgRh2Ga", "space_group": "Fm-3m", "property": "relaxed structure and formation energy", "method": {"name": "r²SCAN", "program": "dft", "known_error": "On alloys and other crystals with few anions or none in our tests, it missed measured formation enthalpies by 0.05 eV per atom and volumes by 1.5% on average. Its competing phases and elements may have used one too. Put on one zero, their energies agreed within 0.13 meV per atom in nine of ten, but about one magnetic run in fifty ended in another state."}, "notes": ["A learned potential took the relaxation's first steps, and DFT finished it. No distortion of lower symmetry was looked for, except any that an order of spins or orbitals brings, so the crystal may be unstable against one.", "The hull is built from a list of measured and predicted phases of these elements, in the same method. Most of those were relaxed by a learned potential and then loosely by DFT, which in a few left the potential's cell as it was.", "In our tests the cohesive energies of 22 transition metals missed by 0.4 eV per atom on average, and a compound carries its elements' errors in proportion.", "The states at the Fermi level are averaged over about 0.1 eV.", "The formation energy is relative to hcp Mg, fcc Rh and α-Ga.", "Our list of phases has no other structure of this formula, so none was compared.", "The relaxed crystal is itself among the listed phases, one from the Materials Project."], "structure": {"cell": {"a": 6.055}, "sites": [["Mg", "4a", 0, 0, 0], ["Rh", "8c", 0.25, 0.25, 0.25], ["Ga", "4b", 0.5, 0.5, 0.5]], "relaxed_in": "r²SCAN", "before_relaxation": {"source": "a calculated one from the Open Quantum Materials Database", "space_group": "Fm-3m", "cell": {"a": 6.117}, "sites": [["Mg", "4a", 0, 0, 0], ["Rh", "8c", 0.25, 0.25, 0.25], ["Ga", "4b", 0.5, 0.5, 0.5]]}}, "values": {"formation_energy_eV_per_atom": -0.731, "energy_above_hull_meV_per_atom": 0, "cohesive_energy_eV_per_atom": 4.59, "band_gap_eV": 0.0, "states_at_fermi_level_per_eV_per_atom": 0.28, "unenhanced_sommerfeld_coefficient_mJ_per_K2_per_mol_of_atoms": 0.65, "density_g_per_cm3": 8.97, "volume_Å3_per_atom": 13.87, "magnetic_order": "none", "dimensions_of_bonding": 3, "is_polar": false, "nearest_neighbours_Å": {"Mg–Rh": 2.62, "Rh–Ga": 2.62}, "neighbours": {"Mg": "8 Rh at 2.62 Å and 6 Ga at 3.03 Å", "Rh": "4 Mg at 2.62 Å, 4 Ga at 2.62 Å and 6 Rh at 3.03 Å", "Ga": "8 Rh at 2.62 Å and 6 Mg at 3.03 Å"}, "lowest_mixture_of_other_formulas": [{"formula": "Mg2Rh3Ga", "space_group": "P-3m1", "share_of_atoms": 0.5, "formation_energy_eV_per_atom": -0.651, "structure_is_by_analogy": true}, {"formula": "MgRh3Ga2", "space_group": "P-3m1", "share_of_atoms": 0.5, "formation_energy_eV_per_atom": -0.778, "structure_is_by_analogy": true}], "energy_above_that_mixture_meV_per_atom": -16}, "notes_on_the_results": {"notes": ["No lower state came from starting with parallel spins."]}, "run_times": {"relaxation_and_ground_state": ["The learned potential PET-MAD, first guess at the structure, which DFT may not use (4 atoms): 8 s on 4 vCPUs (Intel Xeon).", "r²SCAN single point, 4 runs (4 atoms): from 4 s (8×8×8 k-mesh, light settings) to 6 s (8×8×8 k-mesh, spin-polarised, light settings) on 4 vCPUs (AMD EPYC), summing to 21 s.", "r²SCAN relaxation, 2 runs (4 atoms): 8 s (9×9×9 k-mesh, 5 steps) and 12 s (16×16×16 k-mesh, 4 steps) on 4 vCPUs (AMD EPYC).", "r²SCAN single point with band energies (4 atoms, 9×9×9 k-mesh, bands at 132 k-points): 6 s on 4 vCPUs (AMD EPYC).", "Together these used 3.7 vCPU-minutes."]}}